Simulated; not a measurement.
{"formula": "EuIrIn4", "space_group": "Pmma", "property": "orbital make-up of the electronic states", "method": {"name": "r²SCAN, with Löwdin's projections of the states", "program": "our DFT code", "known_error": "In our tests on 61 crystals, our DFT code and VASP agreed within 0.05 eV on a centre and 1 point on a share nine times in ten, but another choice of orbitals often changes a share by 10 to 60% of itself, and typically moves a centre by 0.1 eV, or by 0.3 for an early metal's d and 0.7 for a metal's p."}, "notes": ["Our DFT code projects the states on free atoms' orbitals, made orthogonal by Löwdin's method, and our own script averages over energy, so counts and shares are approximate.", "A shell's centre is the mean energy of the middle 80% of its filled states, over all its element's atoms, and its marks are the means around their 10% and 90% points. Its count includes its share of the bonds, so a formally empty shell has one too.", "Energies are from the Fermi level, and states are counted down to −12 eV, or −17 for Eu 5d, In 5s and In 5p. A shell may have gaps between its marks, so its centre is a mean and needn't be a level. Weight in a distant band can pull a mark far out, and the centre too.", "Densities of states are of both spins, and are converged to about 5%, except beside narrow peaks and in dips. Those at the Fermi level are averaged over about 0.1 eV, so beside a steep edge they take in its tail.", "The rest of the states lies in shells that aren't named, such as most elements' outer s, or in no orbital, as between the atoms. Most metals' empty p shells aren't projected on, so their neighbours' counts and shares take in part of that weight.", "The d shell of Eu is wide enough to take in part of the neighbours' states, so its weight in the filled states and at the Fermi level can be too high.", "These states are calculated without spin–orbit coupling, which would split Eu 4f, In 5p and Ir 5d.", "The remaining notes are on the crystal's structure and ground state.", "r²SCAN puts Eu's filled 4f levels too high, which narrows the gap of a compound of divalent Eu or closes it, and its volume can be 5% too small.", "r²SCAN can choose the wrong magnetic order in a metal."], "caution": "The crystal's structure or ground state is in some doubt; see the notes after the results.", "values": {"filled_shells": {"Eu 5d": {"electrons_per_atom": 1.7, "centre_eV": -2.77, "lower_mark_eV": -6.8, "upper_mark_eV": -0.5}, "Eu 4f": {"electrons_per_atom": 6.9, "centre_eV": -0.34, "lower_mark_eV": -0.5, "upper_mark_eV": -0.2}, "Ir 5d": {"electrons_per_atom": 8.1, "centre_eV": -2.63, "lower_mark_eV": -4.3, "upper_mark_eV": -1.1}, "In 5s": {"electrons_per_atom": 1.0, "centre_eV": -5.81, "lower_mark_eV": -8.9, "upper_mark_eV": -2.4}, "In 5p": {"electrons_per_atom": 2.0, "centre_eV": -3.22, "lower_mark_eV": -7.5, "upper_mark_eV": -0.6}}, "states_at_the_fermi_level_per_eV_per_atom": 0.41, "mean_states_per_eV_per_atom_in_ranges_from_the_fermi_level": {"−1.5 to 0 eV": 1.25, "−0.3 to 0 eV": 1.29, "0 to 0.3 eV": 0.25, "0 to 1.5 eV": 0.35}, "shares_at_the_fermi_level_percent": {"In 5p": 36, "Eu 4f": 33, "Eu 5d": 12, "Ir 5d": 12, "In 5s": 4, "the rest": 3}, "states_at_the_fermi_level_per_eV_per_atom_of_its_element": {"Eu 5d": 0.29, "Eu 4f": 0.8, "Ir 5d": 0.29, "In 5s": 0.026, "In 5p": 0.22}}, "structure": {"cell": {"a": 8.597, "b": 4.346, "c": 7.564}, "sites": [["Eu", "2e", 0.25, 0, 0.3928], ["Ir", "2e", 0.25, 0, 0.8039], ["In", "2a", 0, 0, 0], ["In", "2f", 0.25, 0.5, 0.0616], ["In", "4j", 0.0652, 0.5, 0.687]], "relaxed_in": "r²SCAN", "starting_structure": "a calculated one from the Open Quantum Materials Database"}, "ground_state": {"method": "r²SCAN", "program": "our DFT code", "energy_above_hull_meV_per_atom": 5, "magnetic_order": "antiferromagnetic", "kind_of_order_is_decided_in_this_method": false}, "notes_on_the_results": {"notes": ["Within 1.5 eV of the Fermi level the density of states, per eV and atom and averaged over about 0.1 eV, is highest (4.96) at −0.35 eV. It stays above half of that from −0.42 to −0.23 eV. Within 1.5 eV of the Fermi level it is lowest (0.13) at +0.65 eV.", "The remaining notes are on the crystal's structure and ground state.", "The magnetic order is undecided, since the lowest states are too close to rank with confidence.", "Spin–orbit coupling takes the ground state's density of states at the Fermi level from 0.41 to 0.56 per eV per atom."]}, "run_times": {"this_property": ["Our DFT code, r²SCAN single point with density of states (24 atoms, 96 k-points, 600-point k-mesh for the density of states, spin-polarised): 3.0 min on 16 vCPUs (AMD EPYC)."]}}